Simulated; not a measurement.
{"formula": "C12H10CuN12", "space_group": "P-1", "property": "electric field gradients and quadrupole couplings", "method": {"name": "r²SCAN+rVV10", "program": "dft", "known_error": "In our tests on 74 crystals, none a known magnet or with a U, 83 quadrupole couplings lay typically 10% from the measured ones, but small ones can be far off, and in four salts with nearly degenerate d orbitals Fe's Mössbauer splittings were mostly 1.6 to 3 times too large."}, "notes": ["The gradients are for atoms at rest. Vzz is the tensor's principal value of largest size. A coupling is the size of eQVzz/h, for the isotope's tabulated quadrupole moment Q (Stone, IAEA, INDC(NDS)-0833, 2021). A site's number counts its element's sites in the structure's order.", "The gradients are those of the magnetic state, whose order, uneven filling of the orbitals or slight distortion can give a site a gradient or an asymmetry that the structure's symmetry forbids. Where it makes a site's atoms differ, the largest is given. An NQR line leaves out the hyperfine field of that order, which would split it.", "Our tests had no ²H, and no ¹⁴N in a molecule. Where water or a CH₃, NH₃ or NH₄ group turns, a measured coupling is an average, and can be far smaller.", "The remaining notes are on the crystal's structure and ground state.", "Without a U, the gap in r²SCAN+rVV10 of a compound with moments on an open d shell can be several times too narrow.", "r²SCAN+rVV10 can choose the wrong magnetic order, or give one to a crystal that really has none."], "caution": "Some of these results are doubtful; see the notes after them.", "structure": {"cell": {"a": 6.25, "b": 7.043, "c": 9.185, "alpha": 101.67, "beta": 99.71, "gamma": 109.91}, "sites": [["Cu", "1a", 0, 0, 0], ["C", "2i", 0.1174, 0.1443, 0.3372], ["C", "2i", 0.1407, 0.6226, 0.8964], ["C", "2i", 0.2559, 0.2128, 0.4843], ["C", "2i", 0.2692, 0.3508, 0.8743], ["C", "2i", 0.431, 0.129, 0.2441], ["C", "2i", 0.4944, 0.2398, 0.5045], ["N", "2i", 0.1055, 0.7705, 0.9498], ["N", "2i", 0.1621, 0.4591, 0.8198], ["N", "2i", 0.2031, 0.0992, 0.2148], ["N", "2i", 0.3553, 0.2347, 0.9047], ["N", "2i", 0.3566, 0.6912, 0.3556], ["N", "2i", 0.4199, 0.8013, 0.6186], ["H", "2i", 0.0662, 0.8762, 0.686], ["H", "2i", 0.1852, 0.2497, 0.5808], ["H", "2i", 0.1897, 0.6821, 0.3453], ["H", "2i", 0.4202, 0.6912, 0.2613], ["H", "2i", 0.4968, 0.0892, 0.1451]], "relaxed_in": "r²SCAN+rVV10", "starting_structure": "a measured one from the Crystallography Open Database"}, "values": {"sites": {"Cu": {"Vzz_1e21_V_per_m2": -9.17, "asymmetry": 0.29, "Vzz_axis": "at 89° to its shortest bond (to N)", "isotope": "63Cu", "quadrupole_coupling_size_MHz": 48.8, "highest_NQR_line_MHz": 24.7}, "C1": {"Vzz_1e21_V_per_m2": 3.62, "asymmetry": 0.84}, "C2": {"Vzz_1e21_V_per_m2": -2.71, "asymmetry": 0.15}, "C3": {"Vzz_1e21_V_per_m2": 1.76, "asymmetry": 0.49}, "C4": {"Vzz_1e21_V_per_m2": -2.7, "asymmetry": 0.07}, "C5": {"Vzz_1e21_V_per_m2": 3.41, "asymmetry": 0.86}, "C6": {"Vzz_1e21_V_per_m2": 3.22, "asymmetry": 0.55}, "N1": {"Vzz_1e21_V_per_m2": 1.95, "asymmetry": 0.65, "isotope": "14N", "quadrupole_coupling_size_MHz": 0.963, "highest_NQR_line_MHz": 0.878}, "N2": {"Vzz_1e21_V_per_m2": 8.01, "asymmetry": 0.4, "isotope": "14N", "quadrupole_coupling_size_MHz": 3.96, "highest_NQR_line_MHz": 3.36}, "N3": {"Vzz_1e21_V_per_m2": -3.98, "asymmetry": 0.57, "isotope": "14N", "quadrupole_coupling_size_MHz": 1.97, "highest_NQR_line_MHz": 1.76}, "N4": {"Vzz_1e21_V_per_m2": -4.49, "asymmetry": 0.39, "isotope": "14N", "quadrupole_coupling_size_MHz": 2.22, "highest_NQR_line_MHz": 1.88}, "N5": {"Vzz_1e21_V_per_m2": -7.81, "asymmetry": 0.22, "isotope": "14N", "quadrupole_coupling_size_MHz": 3.86, "highest_NQR_line_MHz": 3.11}, "N6": {"Vzz_1e21_V_per_m2": -8.1, "asymmetry": 0.09, "isotope": "14N", "quadrupole_coupling_size_MHz": 4.0, "highest_NQR_line_MHz": 3.09}, "H1": {"Vzz_1e21_V_per_m2": 2.7, "asymmetry": 0.06, "isotope": "2H", "quadrupole_coupling_size_MHz": 0.187, "highest_NQR_line_MHz": 0.143}, "H2": {"Vzz_1e21_V_per_m2": 2.92, "asymmetry": 0.09, "isotope": "2H", "quadrupole_coupling_size_MHz": 0.202, "highest_NQR_line_MHz": 0.156}, "H3": {"Vzz_1e21_V_per_m2": 3.59, "asymmetry": 0.16, "isotope": "2H", "quadrupole_coupling_size_MHz": 0.248, "highest_NQR_line_MHz": 0.196}, "H4": {"Vzz_1e21_V_per_m2": 3.5, "asymmetry": 0.19, "isotope": "2H", "quadrupole_coupling_size_MHz": 0.242, "highest_NQR_line_MHz": 0.193}, "H5": {"Vzz_1e21_V_per_m2": 2.72, "asymmetry": 0.08, "isotope": "2H", "quadrupole_coupling_size_MHz": 0.188, "highest_NQR_line_MHz": 0.145}}}, "ground_state": {"method": "r²SCAN+rVV10", "program": "dft", "energy_above_hull_meV_per_atom": 233, "magnetic_order": "ferromagnetic", "kind_of_order_is_decided_in_this_method": false}, "notes_on_the_results": {"notes": ["By Löwdin's projections, Cu's d orbitals hold 9.29 electrons, and dxy + dx²−y² − (dxz + dyz)/2 − dz² is −0.59, with z along the axis of Vzz. These counts move charge from anions to cations, so they compare only between sites with like neighbours, and to about 0.03 electron. A positive imbalance makes Vzz more positive, but uneven p orbitals, which aren't counted, often outweigh it.", "Where the asymmetry is near 1, Vzz's sign and axis say little.", "The remaining notes are on the crystal's structure and ground state.", "Its volume ends 6% smaller than in the measured structure from which it began. The calculation leaves out thermal and zero-point expansion.", "The magnetic order is undecided, since the lowest states are too close to rank with confidence.", "The gap depends on the order: in r²SCAN+rVV10 and on the same k-points, another state, with opposed spins and no net moment, has a gap that is 0.06 eV wider."]}, "run_times": {"this_property": ["r²SCAN+rVV10 single point with electric field gradients (35 atoms, 120 k-points, spin-polarised): 62 s on 16 vCPUs (AMD EPYC).", "r²SCAN+rVV10 single point (35 atoms, 120 k-points, spin-polarised): 71 s on 16 vCPUs (AMD EPYC).", "Together these used 35 vCPU-minutes."]}}